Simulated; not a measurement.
{"formula": "SrMo0.75Ru0.25O3", "space_group": "P4/mmm", "property": "random alloy", "of": {"alloy": "SrMo1-xRuxO3", "x": 0.25}, "method": {"name": "r²SCAN+U (U = 2.7 eV on Mo) on a special quasirandom cell of 80 atoms, at 0 K and without the entropy of mixing; the gap is HSE06's without spin–orbit coupling, from that cell's highest filled level to its lowest empty one", "program": "The DFT code, and icet 4.0 for the arrangement", "known_error": "In our tests HSE06 left no gap in two magnets that are measured to have one of about 1 eV or more."}, "notes": ["The gap is that of one small arrangement, whose outermost levels may lie on a few atoms, so it can differ in a larger cell.", "In our tests two codes' mixing energies differed by up to 1.3 meV per atom, which here would be 0.03 eV in the interaction parameter.", "r²SCAN+U can choose the wrong magnetic order for an end member, or give one to a crystal that really has none.", "Spin–orbit coupling is left out, though it is strong on Ru, and can change or remove the moments, and with them the order and any gap.", "The cell holds only 4 Ru atoms, so it is a rough stand-in for a random alloy.", "The distances are means over each shared site's 6 nearest atoms.", "The formation energy is relative to fcc Sr (ferromagnetic in r²SCAN, unlike the real metal; the moments lower that metal by about 8 meV per Sr atom), Mo's fitted energy, hcp Ru and O₂'s fitted energy."], "caution": "Some of these results are doubtful; see the notes after them.", "values": {"band_gap_eV": 0.0, "mixing_energy_meV_per_atom": -28.6, "interaction_parameter_eV_per_shared_site": -0.762, "formation_energy_eV_per_atom": -2.512, "net_spin_moment_μB_per_atom": 0.0, "mean_sizes_of_spin_moments_in_atomic_spheres_μB": {"Mo": 1.01, "Ru": 0.96}, "density_g_per_cm3": 6.11, "volume_Å3_per_atom": 12.66, "volume_above_vegards_law_percent": -0.5, "mean_nearest_neighbour_distances_Å": {"Mo–O": 2.02, "Ru–O": 2.0}}, "structure": {"cell": {"a": 4.001, "c": 3.954}, "sites": [["Sr", "1a", 0, 0, 0], [{"Mo": 0.75, "Ru": 0.25}, "1d", 0.5, 0.5, 0.5], ["O", "1c", 0.5, 0.5, 0], ["O", "2e", 0, 0.5, 0.5]], "relaxed_in": "r²SCAN+U", "starting_structure": "one between the relaxed SrMoO3 and SrRuO3, both begun in the structure of SrMoO3, which is a calculated one from the Materials Project"}, "ground_state": {"method": "r²SCAN+U", "program": "dft", "energy_above_hull_meV_per_atom": 65}, "notes_on_the_results": {"notes": ["Those differ slightly, which adds to the error of any difference between the runs, and can by itself fail a check.", "By a learned potential, SrMoO3 would distort in this structure and gain 33 meV per atom. Its energy and volume leave that out, while the alloy's cell was free to distort, so the mixing energy may be too low, and the departure from Vegard's law may be the distortion's.", "By a learned potential, SrRuO3 would distort in this structure and gain 40 meV per atom. Its energy and volume leave that out, while the alloy's cell was free to distort, so the mixing energy may be too low, and the departure from Vegard's law may be the distortion's.", "Among measured and predicted phases the hull is of SrMoO4 (I4_1/a), Sr4Mo3O10 (Pbca), Sr3MoO6 (P1) and Ru, and lies 94 meV per atom below the end members in this structure, from which the mixing energy is taken.", "The cell's spins were started in the antiferromagnetic order that was found for SrMoO3, with its ions' orbitals filled as in the end members. Another cell, which was started in SrRuO3's order, gave a mixing energy of −19.1 meV per atom, at x = 0.25. No other start was tried, so a lower state may exist, and a real alloy's spins may be disordered. The mixing energy is taken from each end member's own lowest state, which for SrRuO3 is ferromagnetic.", "The structure is the supercell's average, in SrMoO3's symmetry, and the atoms lie up to 0.38 Å from its sites. A learned potential took the relaxation's first steps, and DFT finished it."]}, "run_times": {"this_property": ["r²SCAN+U single point, 45 runs: from 3 s (5 atoms, 500 k-points, light settings) to 20 s (10 atoms, 648 k-points, spin-polarised) on 4 vCPUs (AMD EPYC), summing to 5.7 min.", "r²SCAN+U single point, 4 runs (20 atoms, 128 k-points, spin-polarised, light settings): 6 to 16 s each on 16 vCPUs, summing to 36 s.", "r²SCAN+U search for the lowest filling of the orbitals, 4 runs (spin-polarised, light settings): from 4 s to 1.9 min (both of those: 10 atoms, 36 k-points) on 4 vCPUs (AMD EPYC), summing to 2.8 min.", "r²SCAN+U relaxation, 2 runs (5 atoms, spin-polarised, 5 steps): 11 s (686 k-points) and 13 s (588 k-points) on 4 vCPUs (AMD EPYC).", "r²SCAN+U relaxation, 10 runs (spin-polarised): from 8 s (10 atoms, 648 k-points, 4 steps) to 19 s (10 atoms, 700 k-points, 4 steps) on 16 vCPUs (AMD EPYC), summing to 2.1 min.", "r²SCAN+U single point, 9 runs (spin-polarised, light settings): from 3 s (5 atoms, 7×7×7 k-mesh) to 14 s (20 atoms, 108 k-points) on 4 vCPUs (AMD EPYC), summing to 62 s.", "r²SCAN+U single point (20 atoms, 128 k-points, spin-polarised, light settings): 13 s on 16 vCPUs (AMD EPYC).", "r²SCAN+U relaxation (10 atoms, 300 k-points, spin-polarised, 6 steps): 36 s on 16 vCPUs (AMD EPYC).", "r²SCAN+U relaxation (80 atoms, 48 k-points, spin-polarised, 4 steps): 33 min on 32 vCPUs (AMD EPYC).", "r²SCAN+U single point with band energies (10 atoms, 648 k-points, bands at 165 k-points, spin-polarised): 9 s on 16 vCPUs (AMD EPYC).", "The learned potential PET-MAD, first guess at the structure, which DFT may not use (10 atoms): 14 s on 4 vCPUs (AMD EPYC).", "r²SCAN single point, 11 runs: from 8 s (10 atoms, 72 k-points, spin-polarised) to 20 s (10 atoms, 700 k-points, spin-polarised) on 4 vCPUs (AMD EPYC), summing to 2.2 min.", "r²SCAN single point, 8 runs (spin-polarised): from 6 s (20 atoms, 108 k-points, light settings) to 43 s (40 atoms, 224 k-points) on 16 vCPUs (AMD EPYC), summing to 2.0 min.", "r²SCAN relaxation, 7 runs (spin-polarised): from 10 s (10 atoms, 700 k-points, 4 steps) to 69 s (40 atoms, 224 k-points, 4 steps) on 16 vCPUs (AMD EPYC), summing to 3.1 min.", "r²SCAN single point with band energies (5 atoms, 1,400 k-points, bands at 307 k-points, spin-polarised): 10 s on 16 vCPUs (AMD EPYC).", "The learned potential PET-OMat, relaxations of the shaken end members, with the choice of their supercell (80 atoms): 1.7 min on 4 vCPUs (AMD EPYC).", "icet and the learned potential PET-OMat, search for a special quasirandom structure, and its relaxation to start DFT from (80 atoms): 51 s on 4 vCPUs (AMD EPYC).", "r²SCAN+U relaxation, with its SCF unconverged (80 atoms, 48 k-points, spin-polarised): 25 min on 32 vCPUs (AMD EPYC).", "r²SCAN+U relaxation, unconverged, 4 runs (80 atoms, 48 k-points, spin-polarised, 6 steps): 51 min to 4.1 h each on 32 vCPUs, summing to 7.3 h.", "r²SCAN+U relaxation, unconverged (80 atoms, 48 k-points, spin-polarised, 6 steps): 17 min on 16 vCPUs (AMD EPYC).", "r²SCAN+U relaxation (80 atoms, 48 k-points, spin-polarised, 5 steps): 8.4 min on 16 vCPUs (AMD EPYC).", "r²SCAN+U single point, 2 runs (80 atoms, 5×5×5 k-mesh, spin-polarised): 15 to 17 min each on 16 vCPUs (AMD EPYC).", "r²SCAN+U single point with band energies, 2 runs (80 atoms, 5×5×5 k-mesh, spin-polarised): 23 min (bands at 70 k-points) and 28 min (bands at 119 k-points) on 16 vCPUs (AMD EPYC).", "HSE06 single point with band energies, 2 runs (80 atoms, 8 k-points, bands at 3 k-points, spin-polarised): 6.5 to 7.8 min each on 32 vCPUs (AMD EPYC).", "PBEsol+U single point (80 atoms, 4 k-points, spin-polarised): 55 s on 16 vCPUs (AMD EPYC).", "PBEsol+U search for the lowest filling of the orbitals (80 atoms, 4 k-points, spin-polarised, light settings): 24 min on 16 vCPUs (AMD EPYC).", "PBEsol+U single point, 6 runs (80 atoms, 4 k-points, spin-polarised): 73 s to 2.1 min each on 16 vCPUs, summing to 11 min.", "Together these used 315 vCPU-hours.", "Its runs, timed or not, include those on its pure end members."]}}